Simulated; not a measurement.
{"material": "amorphous La₀.₉Sr₀.₁O₁.₄₅ on GaN", "family": "amorphous insulators on GaN and silicon carbide", "design": {"channel": "GaN", "host": "La", "guest": "Sr", "share": 0.1, "nitrogen": 0}, "what": "one periodic stack of partly crystallised La₀.₉Sr₀.₁O₁.₄₅ and GaN(0001), with two interfaces", "formula": "Ga120La36Sr4H18N120O67", "method": "Quenched from the melt with the learned potential PET-MAD, and partly relaxed in r²SCAN with the channel's inner planes held. The barriers use this stack's line-up, HSE06 edges for the channel, and dielectric-dependent PBE0 edges for the vibrating glass. The channel is two mirrored halves, whose backs are capped with hydrogen and face each other across a gap.", "check_against_measurements": {"summary": "Barriers for holes were compared with 18 photoemission values from three groups, mostly of simple oxides on GaN. A change of insulator within one group's values was 0.63 eV off, against 1.03 eV for predicting no change, but among the metal oxides alone it was hardly better than predicting no change. Barriers for electrons failed the same check (1.6 eV off, no better than no change), and oxynitrides, the interface's own dipole and the other properties are unchecked.", "properties": {"barrier for holes": {"bar": "missed, with an error in a change of 0.63 eV, where 0.5 was allowed and predicting no change gives 1.03", "least_change_taken_as_resolved": "0.65 eV"}}, "failed": {"barrier for electrons": "an error in a change of 1.63 eV, against a bar of 0.50 and 1.60 for predicting no change"}}, "known_limit": "Against 12 measured cases on GaN and SiC, ten of this method's conduction edges were within about 0.8 eV, as often high as low. MgO's was about 3 eV too low, and that of an oxide of Al and Ti 1.5 eV too high. So a change in the barrier for electrons between insulators was no better than predicting none.", "caveats": ["By our own rule, a cell is partly crystallised if its cations' strongest Bragg peak is over half a perfect crystal's. Glassy ones have 0.15 to 0.4 of it, and some lie between.", "The hybrid's gaps of these glasses can miss those of real films by about 2 eV either way. Silica's is 9.9 eV against a measured 8.9 (Afanas'ev and Stesmans, 2000), and MgO's barriers on GaN are 2.3 eV for holes and 0.1 for electrons, against a measured 1.2 and 2.8 (Supardan and colleagues, 2019)."], "caution": "Some of these results are doubtful; see the notes after them.", "against_photoemission": "This very pair wasn't compared. In the check's La₂O₃ on GaN, the barrier for holes is 0.97 eV below one group's measured value. This design may miss by another amount.", "quench_ps": 13.8, "partly_crystallised": true, "strongest_bragg_peak_of_the_cations": 0.735, "barriers_ev": {"electrons": 1.107, "holes": 0.449}, "r2scan_gap_at_one_k_point_ev": 2.229, "largest_force_left_ev_angstrom": 0.056, "structure_from_learned_potential": {"lattice_angstrom": [[9.567, 5.524, 0.0], [-9.567, 5.524, 0.0], [0.0, 0.0, 49.767]], "sites_fractional": [["Ga", 0.9806, 0.4783, 0.5632], ["Ga", 0.1426, 0.8151, 0.5649], ["Ga", 0.9998, 0.0073, 0.5644], ["Ga", 0.1678, 0.3345, 0.564], ["Ga", 0.3265, 0.6614, 0.567], ["Ga", 0.3318, 0.1619, 0.5666], ["Ga", 0.5043, 0.5054, 0.565], ["Ga", 0.6689, 0.8393, 0.5578], ["Ga", 0.5122, 0.0021, 0.5651], ["Ga", 0.6663, 0.3367, 0.5551], ["Ga", 0.8536, 0.6763, 0.5625], ["Ga", 0.8204, 0.18, 0.5675], ["N", 0.1562, 0.6548, 0.5529], ["N", 0.3301, 0.9883, 0.5554], ["N", 0.1709, 0.1683, 0.5516], ["N", 0.3377, 0.5033, 0.5518], ["N", 0.4947, 0.8276, 0.5516], ["N", 0.4966, 0.3341, 0.5515], ["N", 0.6774, 0.6726, 0.5523], ["N", 0.8325, 0.0112, 0.5523], ["N", 0.6615, 0.17, 0.5481], ["N", 0.8318, 0.5037, 0.5489], ["N", 0.0029, 0.8471, 0.5484], ["N", 0.9994, 0.3254, 0.5496], ["Ga", 0.1658, 0.6651, 0.5125], ["Ga", 0.3326, 0.9984, 0.5133], ["Ga", 0.1672, 0.167, 0.5123], ["Ga", 0.3331, 0.5004, 0.5123], ["Ga", 0.4971, 0.832, 0.5114], ["Ga", 0.4968, 0.3329, 0.5111], ["Ga", 0.668, 0.6661, 0.5114], ["Ga", 0.836, 0.0041, 0.5118], ["Ga", 0.6671, 0.1652, 0.5098], ["Ga", 0.8354, 0.502, 0.5097], ["Ga", 0.0012, 0.836, 0.5104], ["Ga", 0.0002, 0.3318, 0.5114], ["N", 0.0, 0.5, 0.4987], ["N", 0.1667, 0.8333, 0.4987], ["N", 0.0, 0.0, 0.4987], ["N", 0.1667, 0.3333, 0.4987], ["N", 0.3333, 0.6667, 0.4987], ["N", 0.3333, 0.1667, 0.4987], ["N", 0.5, 0.5, 0.4987], ["N", 0.6667, 0.8333, 0.4987], ["N", 0.5, 0.0, 0.4987], ["N", 0.6667, 0.3333, 0.4987], ["N", 0.8333, 0.6667, 0.4987], ["N", 0.8333, 0.1667, 0.4987], ["Ga", 0.0, 0.5, 0.4594], ["Ga", 0.1667, 0.8333, 0.4594], ["Ga", 0.0, 0.0, 0.4594], ["Ga", 0.1667, 0.3333, 0.4594], ["Ga", 0.3333, 0.6667, 0.4594], ["Ga", 0.3333, 0.1667, 0.4594], ["Ga", 0.5, 0.5, 0.4594], ["Ga", 0.6667, 0.8333, 0.4594], ["Ga", 0.5, 0.0, 0.4594], ["Ga", 0.6667, 0.3333, 0.4594], ["Ga", 0.8333, 0.6667, 0.4594], ["Ga", 0.8333, 0.1667, 0.4594], ["N", 0.1667, 0.6667, 0.4465], ["N", 0.3333, 1.0, 0.4465], ["N", 0.1667, 0.1667, 0.4465], ["N", 0.3333, 0.5, 0.4465], ["N", 0.5, 0.8333, 0.4465], ["N", 0.5, 0.3333, 0.4465], ["N", 0.6667, 0.6667, 0.4465], ["N", 0.8333, 1.0, 0.4465], ["N", 0.6667, 0.1667, 0.4465], ["N", 0.8333, 0.5, 0.4465], ["N", 0.0, 0.8333, 0.4465], ["N", 1.0, 0.3333, 0.4465], ["Ga", 0.1667, 0.6667, 0.4072], ["Ga", 0.3333, 1.0, 0.4072], ["Ga", 0.1667, 0.1667, 0.4072], ["Ga", 0.3333, 0.5, 0.4072], ["Ga", 0.5, 0.8333, 0.4072], ["Ga", 0.5, 0.3333, 0.4072], ["Ga", 0.6667, 0.6667, 0.4072], ["Ga", 0.8333, 1.0, 0.4072], ["Ga", 0.6667, 0.1667, 0.4072], ["Ga", 0.8333, 0.5, 0.4072], ["Ga", 0.0, 0.8333, 0.4072], ["Ga", 1.0, 0.3333, 0.4072], ["N", 0.0, 0.5, 0.3944], ["N", 0.1667, 0.8333, 0.3944], ["N", 0.0, 0.0, 0.3944], ["N", 0.1667, 0.3333, 0.3944], ["N", 0.3333, 0.6667, 0.3944], ["N", 0.3333, 0.1667, 0.3944], ["N", 0.5, 0.5, 0.3944], ["N", 0.6667, 0.8333, 0.3944], ["N", 0.5, 0.0, 0.3944], ["N", 0.6667, 0.3333, 0.3944], ["N", 0.8333, 0.6667, 0.3944], ["N", 0.8333, 0.1667, 0.3944], ["Ga", 0.0, 0.5, 0.355], ["Ga", 0.1667, 0.8333, 0.355], ["Ga", 0.0, 0.0, 0.355], ["Ga", 0.1667, 0.3333, 0.355], ["Ga", 0.3333, 0.6667, 0.355], ["Ga", 0.3333, 0.1667, 0.355], ["Ga", 0.5, 0.5, 0.355], ["Ga", 0.6667, 0.8333, 0.355], ["Ga", 0.5, 0.0, 0.355], ["Ga", 0.6667, 0.3333, 0.355], ["Ga", 0.8333, 0.6667, 0.355], ["Ga", 0.8333, 0.1667, 0.355], ["N", 0.1667, 0.6667, 0.3422], ["N", 0.3333, 1.0, 0.3422], ["N", 0.1667, 0.1667, 0.3422], ["N", 0.3333, 0.5, 0.3422], ["N", 0.5, 0.8333, 0.3422], ["N", 0.5, 0.3333, 0.3422], ["N", 0.6667, 0.6667, 0.3422], ["N", 0.8333, 1.0, 0.3422], ["N", 0.6667, 0.1667, 0.3422], ["N", 0.8333, 0.5, 0.3422], ["N", 0.0, 0.8333, 0.3422], ["N", 1.0, 0.3333, 0.3422], ["H", 0.3333, 1.0, 0.3217], ["H", 0.1667, 0.1667, 0.3217], ["H", 0.3333, 0.5, 0.3217], ["H", 0.5, 0.8333, 0.3217], ["H", 0.6667, 0.6667, 0.3217], ["H", 0.6667, 0.1667, 0.3217], ["H", 0.8333, 0.5, 0.3217], ["H", 0.0, 0.8333, 0.3217], ["H", 1.0, 0.3333, 0.3217], ["Ga", 0.006, 0.509, 0.997], ["Ga", 0.1645, 0.8321, 0.0001], ["Ga", 0.9823, 0.9835, 0.003], ["Ga", 0.1574, 0.3262, 0.9972], ["Ga", 0.3496, 0.6621, 0.9976], ["Ga", 0.3334, 0.1676, 0.9974], ["Ga", 0.5143, 0.4977, 1.0], ["Ga", 0.6843, 0.8316, 0.0055], ["Ga", 0.5004, 0.9942, 0.9992], ["Ga", 0.6724, 0.3321, 0.9976], ["Ga", 0.8355, 0.685, 0.0051], ["Ga", 0.8315, 0.1601, 0.0016], ["N", 0.1792, 0.668, 0.0106], ["N", 0.3344, 1.0, 0.0113], ["N", 0.1582, 0.1581, 0.0102], ["N", 0.3355, 0.4887, 0.0107], ["N", 0.5098, 0.8307, 0.0123], ["N", 0.5032, 0.3268, 0.0121], ["N", 0.6617, 0.659, 0.017], ["N", 0.835, 0.0042, 0.0175], ["N", 0.6658, 0.1643, 0.0124], ["N", 0.837, 0.5097, 0.0107], ["N", 0.0075, 0.8355, 0.0166], ["N", 0.9974, 0.337, 0.0114], ["Ga", 0.1684, 0.6665, 0.051], ["Ga", 0.3335, 0.0006, 0.0513], ["Ga", 0.1663, 0.1663, 0.0512], ["Ga", 0.3336, 0.4984, 0.051], ["Ga", 0.5001, 0.833, 0.0521], ["Ga", 0.5006, 0.3321, 0.0515], ["Ga", 0.665, 0.6647, 0.055], ["Ga", 0.834, 0.0014, 0.0551], ["Ga", 0.6662, 0.1664, 0.0518], ["Ga", 0.8338, 0.5, 0.0514], ["Ga", 0.0018, 0.8341, 0.0545], ["Ga", 0.0003, 0.3344, 0.0514], ["N", 0.0, 0.5, 0.065], ["N", 0.1667, 0.8333, 0.065], ["N", 0.0, 0.0, 0.065], ["N", 0.1667, 0.3333, 0.065], ["N", 0.3333, 0.6667, 0.065], ["N", 0.3333, 0.1667, 0.065], ["N", 0.5, 0.5, 0.065], ["N", 0.6667, 0.8333, 0.065], ["N", 0.5, 0.0, 0.065], ["N", 0.6667, 0.3333, 0.065], ["N", 0.8333, 0.6667, 0.065], ["N", 0.8333, 0.1667, 0.065], ["Ga", 0.0, 0.5, 0.1044], ["Ga", 0.1667, 0.8333, 0.1044], ["Ga", 0.0, 0.0, 0.1044], ["Ga", 0.1667, 0.3333, 0.1044], ["Ga", 0.3333, 0.6667, 0.1044], ["Ga", 0.3333, 0.1667, 0.1044], ["Ga", 0.5, 0.5, 0.1044], ["Ga", 0.6667, 0.8333, 0.1044], ["Ga", 0.5, 0.0, 0.1044], ["Ga", 0.6667, 0.3333, 0.1044], ["Ga", 0.8333, 0.6667, 0.1044], ["Ga", 0.8333, 0.1667, 0.1044], ["N", 0.1667, 0.6667, 0.1172], ["N", 0.3333, 1.0, 0.1172], ["N", 0.1667, 0.1667, 0.1172], ["N", 0.3333, 0.5, 0.1172], ["N", 0.5, 0.8333, 0.1172], ["N", 0.5, 0.3333, 0.1172], ["N", 0.6667, 0.6667, 0.1172], ["N", 0.8333, 1.0, 0.1172], ["N", 0.6667, 0.1667, 0.1172], ["N", 0.8333, 0.5, 0.1172], ["N", 0.0, 0.8333, 0.1172], ["N", 1.0, 0.3333, 0.1172], ["Ga", 0.1667, 0.6667, 0.1566], ["Ga", 0.3333, 1.0, 0.1566], ["Ga", 0.1667, 0.1667, 0.1566], ["Ga", 0.3333, 0.5, 0.1566], ["Ga", 0.5, 0.8333, 0.1566], ["Ga", 0.5, 0.3333, 0.1566], ["Ga", 0.6667, 0.6667, 0.1566], ["Ga", 0.8333, 1.0, 0.1566], ["Ga", 0.6667, 0.1667, 0.1566], ["Ga", 0.8333, 0.5, 0.1566], ["Ga", 0.0, 0.8333, 0.1566], ["Ga", 1.0, 0.3333, 0.1566], ["N", 0.0, 0.5, 0.1694], ["N", 0.1667, 0.8333, 0.1694], ["N", 0.0, 0.0, 0.1694], ["N", 0.1667, 0.3333, 0.1694], ["N", 0.3333, 0.6667, 0.1694], ["N", 0.3333, 0.1667, 0.1694], ["N", 0.5, 0.5, 0.1694], ["N", 0.6667, 0.8333, 0.1694], ["N", 0.5, 0.0, 0.1694], ["N", 0.6667, 0.3333, 0.1694], ["N", 0.8333, 0.6667, 0.1694], ["N", 0.8333, 0.1667, 0.1694], ["Ga", 0.0, 0.5, 0.2087], ["Ga", 0.1667, 0.8333, 0.2087], ["Ga", 0.0, 0.0, 0.2087], ["Ga", 0.1667, 0.3333, 0.2087], ["Ga", 0.3333, 0.6667, 0.2087], ["Ga", 0.3333, 0.1667, 0.2087], ["Ga", 0.5, 0.5, 0.2087], ["Ga", 0.6667, 0.8333, 0.2087], ["Ga", 0.5, 0.0, 0.2087], ["Ga", 0.6667, 0.3333, 0.2087], ["Ga", 0.8333, 0.6667, 0.2087], ["Ga", 0.8333, 0.1667, 0.2087], ["N", 0.1667, 0.6667, 0.2216], ["N", 0.3333, 1.0, 0.2216], ["N", 0.1667, 0.1667, 0.2216], ["N", 0.3333, 0.5, 0.2216], ["N", 0.5, 0.8333, 0.2216], ["N", 0.5, 0.3333, 0.2216], ["N", 0.6667, 0.6667, 0.2216], ["N", 0.8333, 1.0, 0.2216], ["N", 0.6667, 0.1667, 0.2216], ["N", 0.8333, 0.5, 0.2216], ["N", 0.0, 0.8333, 0.2216], ["N", 1.0, 0.3333, 0.2216], ["H", 0.3333, 1.0, 0.2421], ["H", 0.1667, 0.1667, 0.2421], ["H", 0.3333, 0.5, 0.2421], ["H", 0.5, 0.8333, 0.2421], ["H", 0.6667, 0.6667, 0.2421], ["H", 0.6667, 0.1667, 0.2421], ["H", 0.8333, 0.5, 0.2421], ["H", 0.0, 0.8333, 0.2421], ["H", 1.0, 0.3333, 0.2421], ["Sr", 0.3149, 0.9396, 0.7559], ["O", 0.4928, 0.9655, 0.9626], ["O", 0.5613, 0.3552, 0.7073], ["La", 0.3875, 0.4114, 0.6923], ["O", 0.5339, 0.1508, 0.7962], ["O", 0.8704, 0.3484, 0.5922], ["O", 0.2467, 0.4899, 0.6568], ["O", 0.3359, 0.1913, 0.9601], ["O", 0.1631, 0.343, 0.6007], ["O", 0.4988, 0.1792, 0.8866], ["La", 0.7732, 0.1096, 0.7512], ["La", 0.1658, 0.1812, 0.629], ["O", 0.061, 0.9587, 0.6564], ["O", 0.405, 0.3471, 0.6507], ["La", 0.6169, 0.6031, 0.8117], ["O", 0.2401, 0.6547, 0.893], ["La", 0.1196, 0.2269, 0.8745], ["La", 0.5104, 0.0977, 0.6917], ["O", 0.3518, 0.1827, 0.6031], ["O", 0.5511, 0.9371, 0.6718], ["O", 0.9924, 0.9955, 0.6012], ["O", 0.9841, 0.706, 0.5919], ["La", 0.2346, 0.4974, 0.8095], ["O", 0.9053, 0.7973, 0.9219], ["La", 0.4612, 0.6174, 0.6331], ["La", 0.0742, 0.4675, 0.6261], ["O", 0.8017, 0.4931, 0.9032], ["O", 0.877, 0.7963, 0.8084], ["O", 0.3291, 0.1666, 0.7622], ["La", 0.659, 0.9068, 0.9443], ["O", 0.5435, 0.525, 0.6011], ["O", 0.2781, 0.7443, 0.7939], ["La", 0.7553, 0.3209, 0.815], ["O", 0.6968, 0.1095, 0.9217], ["O", 0.7032, 0.5514, 0.7706], ["La", 0.0899, 0.965, 0.7001], ["O", 0.9019, 0.0325, 0.8621], ["O", 0.6555, 0.8523, 0.9002], ["La", 0.2945, 0.954, 0.8744], ["O", 0.6593, 0.643, 0.8611], ["La", 0.367, 0.4418, 0.9429], ["O", 0.1733, 0.4839, 0.7213], ["La", 0.5038, 0.9195, 0.812], ["O", 0.2911, 0.9525, 0.9212], ["La", 0.0164, 0.5397, 0.8767], ["Sr", 0.2718, 0.6786, 0.6879], ["La", 0.3623, 0.2104, 0.8099], ["O", 0.8024, 0.3292, 0.7711], ["O", 0.8677, 0.3863, 0.7175], ["La", 0.4629, 0.6881, 0.8749], ["O", 0.1014, 0.8155, 0.9654], ["O", 0.1682, 0.2109, 0.7041], ["La", 0.1173, 0.9901, 0.9374], ["O", 0.1417, 0.3272, 0.9598], ["O", 0.7042, 0.3303, 0.9611], ["La", 0.0031, 0.3112, 0.6911], ["O", 0.9841, 0.0495, 0.7611], ["O", 0.0155, 0.5344, 0.6686], ["O", 0.6454, 0.0428, 0.593], ["O", 0.9718, 0.3057, 0.8931], ["La", 0.0204, 0.508, 0.752], ["La", 0.9128, 0.2989, 0.9394], ["La", 0.8676, 0.7843, 0.7597], ["O", 0.075, 0.3627, 0.776], ["Sr", 0.9073, 0.043, 0.8118], ["O", 0.4552, 0.6691, 0.8282], ["O", 0.7444, 0.1272, 0.8298], ["O", 0.865, 0.7651, 0.7076], ["O", 0.38, 0.4258, 0.7895], ["La", 0.8928, 0.7915, 0.6286], ["O", 0.7379, 0.5617, 0.6474], ["La", 0.5925, 0.3185, 0.7528], ["O", 0.9629, 0.2315, 0.646], ["La", 0.8251, 0.5925, 0.945], ["O", 0.8242, 0.0762, 0.7071], ["O", 0.8283, 0.8327, 0.9789], ["La", 0.881, 0.8236, 0.877], ["O", 0.7142, 0.8407, 0.6419], ["La", 0.0829, 0.7572, 0.814], ["O", 0.1762, 0.2654, 0.8312], ["O", 0.0508, 0.7588, 0.8631], ["La", 0.5853, 0.4173, 0.8781], ["La", 0.1818, 0.2588, 0.753], ["O", 0.5822, 0.3879, 0.831], ["O", 0.3961, 0.4412, 0.897], ["La", 0.5107, 0.1495, 0.9344], ["La", 0.8085, 0.5135, 0.6869], ["O", 0.3925, 0.6581, 0.9611], ["O", 0.0031, 0.5249, 0.9594], ["O", 0.2738, 0.9225, 0.7056], ["O", 0.5814, 0.5245, 0.9643], ["Sr", 0.2414, 0.7339, 0.9408], ["O", 0.3184, 0.6574, 0.6041], ["O", 0.6557, 0.2362, 0.6551], ["O", 0.2627, 0.9784, 0.8266], ["O", 0.5622, 0.093, 0.7362], ["La", 0.7239, 0.0776, 0.6366], ["La", 0.7186, 0.0726, 0.8761], ["O", 0.836, 0.1054, 0.9666], ["O", 0.6809, 0.9311, 0.7822], ["O", 0.01, 0.512, 0.8298], ["O", 0.0526, 0.7508, 0.7625], ["La", 0.6981, 0.8476, 0.6883], ["La", 0.5752, 0.3501, 0.6249], ["O", 0.4869, 0.9094, 0.8599], ["O", 0.4919, 0.6471, 0.686], ["O", 0.1336, 0.0428, 0.8915]]}, "structure_after_r2scan": {"lattice_angstrom": [[9.567, 5.524, 0.0], [-9.567, 5.524, 0.0], [0.0, 0.0, 49.767]], "sites_fractional": [["Ga", 0.9767, 0.4835, 0.562], ["Ga", 0.1419, 0.8159, 0.5653], ["Ga", 0.0003, 0.0083, 0.5642], ["Ga", 0.1652, 0.3357, 0.5643], ["Ga", 0.3246, 0.6609, 0.5669], ["Ga", 0.3334, 0.1657, 0.5671], ["Ga", 0.5051, 0.5059, 0.5652], ["Ga", 0.6672, 0.8428, 0.5595], ["Ga", 0.5099, 0.9996, 0.564], ["Ga", 0.6817, 0.3385, 0.5608], ["Ga", 0.8525, 0.6788, 0.5622], ["Ga", 0.813, 0.1699, 0.5657], ["N", 0.1553, 0.6561, 0.5526], ["N", 0.3289, 0.9898, 0.5555], ["N", 0.1714, 0.1712, 0.5516], ["N", 0.3363, 0.5022, 0.5517], ["N", 0.4918, 0.8254, 0.5509], ["N", 0.5059, 0.3356, 0.5532], ["N", 0.6768, 0.6763, 0.5523], ["N", 0.8331, 0.0098, 0.5512], ["N", 0.6572, 0.1674, 0.5475], ["N", 0.8314, 0.5096, 0.5476], ["N", 0.004, 0.8488, 0.5483], ["N", 0.9941, 0.3265, 0.5505], ["Ga", 0.1656, 0.6654, 0.5126], ["Ga", 0.3323, 0.9986, 0.5136], ["Ga", 0.1676, 0.1674, 0.5125], ["Ga", 0.3334, 0.5004, 0.5126], ["Ga", 0.4973, 0.8317, 0.5114], ["Ga", 0.5003, 0.3331, 0.5128], ["Ga", 0.6683, 0.6671, 0.5119], ["Ga", 0.8353, 0.003, 0.5117], ["Ga", 0.6663, 0.1665, 0.51], ["Ga", 0.8333, 0.5011, 0.5097], ["Ga", 0.0011, 0.8359, 0.5105], ["Ga", 0.9994, 0.3316, 0.5118], ["N", 0.0, 0.5, 0.4987], ["N", 0.1667, 0.8333, 0.4987], ["N", 0.0, 0.0, 0.4987], ["N", 0.1667, 0.3333, 0.4987], ["N", 0.3333, 0.6667, 0.4987], ["N", 0.3333, 0.1667, 0.4987], ["N", 0.5, 0.5, 0.4987], ["N", 0.6667, 0.8333, 0.4987], ["N", 0.5, 0.0, 0.4987], ["N", 0.6667, 0.3333, 0.4987], ["N", 0.8333, 0.6667, 0.4987], ["N", 0.8333, 0.1667, 0.4987], ["Ga", 0.0, 0.5, 0.4594], ["Ga", 0.1667, 0.8333, 0.4594], ["Ga", 0.0, 0.0, 0.4594], ["Ga", 0.1667, 0.3333, 0.4594], ["Ga", 0.3333, 0.6667, 0.4594], ["Ga", 0.3333, 0.1667, 0.4594], ["Ga", 0.5, 0.5, 0.4594], ["Ga", 0.6667, 0.8333, 0.4594], ["Ga", 0.5, 0.0, 0.4594], ["Ga", 0.6667, 0.3333, 0.4594], ["Ga", 0.8333, 0.6667, 0.4594], ["Ga", 0.8333, 0.1667, 0.4594], ["N", 0.1667, 0.6667, 0.4465], ["N", 0.3333, 1.0, 0.4465], ["N", 0.1667, 0.1667, 0.4465], ["N", 0.3333, 0.5, 0.4465], ["N", 0.5, 0.8333, 0.4465], ["N", 0.5, 0.3333, 0.4465], ["N", 0.6667, 0.6667, 0.4465], ["N", 0.8333, 1.0, 0.4465], ["N", 0.6667, 0.1667, 0.4465], ["N", 0.8333, 0.5, 0.4465], ["N", 0.0, 0.8333, 0.4465], ["N", 1.0, 0.3333, 0.4465], ["Ga", 0.1667, 0.6667, 0.4072], ["Ga", 0.3333, 1.0, 0.4072], ["Ga", 0.1667, 0.1667, 0.4072], ["Ga", 0.3333, 0.5, 0.4072], ["Ga", 0.5, 0.8333, 0.4072], ["Ga", 0.5, 0.3333, 0.4072], ["Ga", 0.6667, 0.6667, 0.4072], ["Ga", 0.8333, 1.0, 0.4072], ["Ga", 0.6667, 0.1667, 0.4072], ["Ga", 0.8333, 0.5, 0.4072], ["Ga", 0.0, 0.8333, 0.4072], ["Ga", 1.0, 0.3333, 0.4072], ["N", 0.0, 0.5, 0.3944], ["N", 0.1667, 0.8333, 0.3944], ["N", 0.0, 0.0, 0.3944], ["N", 0.1667, 0.3333, 0.3944], ["N", 0.3333, 0.6667, 0.3944], ["N", 0.3333, 0.1667, 0.3944], ["N", 0.5, 0.5, 0.3944], ["N", 0.6667, 0.8333, 0.3944], ["N", 0.5, 0.0, 0.3944], ["N", 0.6667, 0.3333, 0.3944], ["N", 0.8333, 0.6667, 0.3944], ["N", 0.8333, 0.1667, 0.3944], ["Ga", 0.0, 0.5, 0.355], ["Ga", 0.1667, 0.8333, 0.355], ["Ga", 0.0, 0.0, 0.355], ["Ga", 0.1667, 0.3333, 0.355], ["Ga", 0.3333, 0.6667, 0.355], ["Ga", 0.3333, 0.1667, 0.355], ["Ga", 0.5, 0.5, 0.355], ["Ga", 0.6667, 0.8333, 0.355], ["Ga", 0.5, 0.0, 0.355], ["Ga", 0.6667, 0.3333, 0.355], ["Ga", 0.8333, 0.6667, 0.355], ["Ga", 0.8333, 0.1667, 0.355], ["N", 0.1667, 0.6667, 0.3422], ["N", 0.3333, 1.0, 0.3422], ["N", 0.1667, 0.1667, 0.3422], ["N", 0.3333, 0.5, 0.3422], ["N", 0.5, 0.8333, 0.3422], ["N", 0.5, 0.3333, 0.3422], ["N", 0.6667, 0.6667, 0.3422], ["N", 0.8333, 1.0, 0.3422], ["N", 0.6667, 0.1667, 0.3422], ["N", 0.8333, 0.5, 0.3422], ["N", 0.0, 0.8333, 0.3422], ["N", 1.0, 0.3333, 0.3422], ["H", 0.3333, 1.0, 0.3217], ["H", 0.1667, 0.1667, 0.3217], ["H", 0.3333, 0.5, 0.3217], ["H", 0.5, 0.8333, 0.3217], ["H", 0.6667, 0.6667, 0.3217], ["H", 0.6667, 0.1667, 0.3217], ["H", 0.8333, 0.5, 0.3217], ["H", 0.0, 0.8333, 0.3217], ["H", 1.0, 0.3333, 0.3217], ["Ga", 0.0038, 0.5093, 0.9967], ["Ga", 0.1626, 0.833, 0.9998], ["Ga", 0.9806, 0.9831, 0.0028], ["Ga", 0.1552, 0.3258, 0.9972], ["Ga", 0.3473, 0.662, 0.9972], ["Ga", 0.332, 0.1684, 0.9972], ["Ga", 0.5127, 0.4982, 0.9996], ["Ga", 0.6833, 0.8311, 0.0052], ["Ga", 0.4988, 0.994, 0.9989], ["Ga", 0.6711, 0.3322, 0.9974], ["Ga", 0.8347, 0.6849, 0.0052], ["Ga", 0.8305, 0.1591, 0.0014], ["N", 0.1774, 0.6686, 0.0105], ["N", 0.3333, 0.0006, 0.0113], ["N", 0.1571, 0.1584, 0.0104], ["N", 0.3341, 0.489, 0.0106], ["N", 0.5087, 0.8304, 0.0121], ["N", 0.5024, 0.3277, 0.012], ["N", 0.6604, 0.6583, 0.017], ["N", 0.8337, 0.0035, 0.0175], ["N", 0.6648, 0.164, 0.0123], ["N", 0.8356, 0.5092, 0.0108], ["N", 0.0062, 0.8357, 0.0167], ["N", 0.9959, 0.337, 0.0114], ["Ga", 0.1683, 0.6666, 0.0507], ["Ga", 0.3333, 0.0008, 0.0511], ["Ga", 0.1659, 0.1661, 0.051], ["Ga", 0.3335, 0.4983, 0.0507], ["Ga", 0.5001, 0.8329, 0.0518], ["Ga", 0.5005, 0.3322, 0.0513], ["Ga", 0.6648, 0.6647, 0.0548], ["Ga", 0.8339, 0.0014, 0.0549], ["Ga", 0.6659, 0.1663, 0.0515], ["Ga", 0.8336, 0.5, 0.0513], ["Ga", 0.0018, 0.8343, 0.0544], ["Ga", 1.0, 0.3344, 0.0512], ["N", 0.0, 0.5, 0.065], ["N", 0.1667, 0.8333, 0.065], ["N", 0.0, 0.0, 0.065], ["N", 0.1667, 0.3333, 0.065], ["N", 0.3333, 0.6667, 0.065], ["N", 0.3333, 0.1667, 0.065], ["N", 0.5, 0.5, 0.065], ["N", 0.6667, 0.8333, 0.065], ["N", 0.5, 0.0, 0.065], ["N", 0.6667, 0.3333, 0.065], ["N", 0.8333, 0.6667, 0.065], ["N", 0.8333, 0.1667, 0.065], ["Ga", 0.0, 0.5, 0.1044], ["Ga", 0.1667, 0.8333, 0.1044], ["Ga", 0.0, 0.0, 0.1044], ["Ga", 0.1667, 0.3333, 0.1044], ["Ga", 0.3333, 0.6667, 0.1044], ["Ga", 0.3333, 0.1667, 0.1044], ["Ga", 0.5, 0.5, 0.1044], ["Ga", 0.6667, 0.8333, 0.1044], ["Ga", 0.5, 0.0, 0.1044], ["Ga", 0.6667, 0.3333, 0.1044], ["Ga", 0.8333, 0.6667, 0.1044], ["Ga", 0.8333, 0.1667, 0.1044], ["N", 0.1667, 0.6667, 0.1172], ["N", 0.3333, 1.0, 0.1172], ["N", 0.1667, 0.1667, 0.1172], ["N", 0.3333, 0.5, 0.1172], ["N", 0.5, 0.8333, 0.1172], ["N", 0.5, 0.3333, 0.1172], ["N", 0.6667, 0.6667, 0.1172], ["N", 0.8333, 1.0, 0.1172], ["N", 0.6667, 0.1667, 0.1172], ["N", 0.8333, 0.5, 0.1172], ["N", 0.0, 0.8333, 0.1172], ["N", 1.0, 0.3333, 0.1172], ["Ga", 0.1667, 0.6667, 0.1566], ["Ga", 0.3333, 1.0, 0.1566], ["Ga", 0.1667, 0.1667, 0.1566], ["Ga", 0.3333, 0.5, 0.1566], ["Ga", 0.5, 0.8333, 0.1566], ["Ga", 0.5, 0.3333, 0.1566], ["Ga", 0.6667, 0.6667, 0.1566], ["Ga", 0.8333, 1.0, 0.1566], ["Ga", 0.6667, 0.1667, 0.1566], ["Ga", 0.8333, 0.5, 0.1566], ["Ga", 0.0, 0.8333, 0.1566], ["Ga", 1.0, 0.3333, 0.1566], ["N", 0.0, 0.5, 0.1694], ["N", 0.1667, 0.8333, 0.1694], ["N", 0.0, 0.0, 0.1694], ["N", 0.1667, 0.3333, 0.1694], ["N", 0.3333, 0.6667, 0.1694], ["N", 0.3333, 0.1667, 0.1694], ["N", 0.5, 0.5, 0.1694], ["N", 0.6667, 0.8333, 0.1694], ["N", 0.5, 0.0, 0.1694], ["N", 0.6667, 0.3333, 0.1694], ["N", 0.8333, 0.6667, 0.1694], ["N", 0.8333, 0.1667, 0.1694], ["Ga", 0.0, 0.5, 0.2087], ["Ga", 0.1667, 0.8333, 0.2087], ["Ga", 0.0, 0.0, 0.2087], ["Ga", 0.1667, 0.3333, 0.2087], ["Ga", 0.3333, 0.6667, 0.2087], ["Ga", 0.3333, 0.1667, 0.2087], ["Ga", 0.5, 0.5, 0.2087], ["Ga", 0.6667, 0.8333, 0.2087], ["Ga", 0.5, 0.0, 0.2087], ["Ga", 0.6667, 0.3333, 0.2087], ["Ga", 0.8333, 0.6667, 0.2087], ["Ga", 0.8333, 0.1667, 0.2087], ["N", 0.1667, 0.6667, 0.2216], ["N", 0.3333, 1.0, 0.2216], ["N", 0.1667, 0.1667, 0.2216], ["N", 0.3333, 0.5, 0.2216], ["N", 0.5, 0.8333, 0.2216], ["N", 0.5, 0.3333, 0.2216], ["N", 0.6667, 0.6667, 0.2216], ["N", 0.8333, 1.0, 0.2216], ["N", 0.6667, 0.1667, 0.2216], ["N", 0.8333, 0.5, 0.2216], ["N", 0.0, 0.8333, 0.2216], ["N", 1.0, 0.3333, 0.2216], ["H", 0.3333, 1.0, 0.2421], ["H", 0.1667, 0.1667, 0.2421], ["H", 0.3333, 0.5, 0.2421], ["H", 0.5, 0.8333, 0.2421], ["H", 0.6667, 0.6667, 0.2421], ["H", 0.6667, 0.1667, 0.2421], ["H", 0.8333, 0.5, 0.2421], ["H", 0.0, 0.8333, 0.2421], ["H", 1.0, 0.3333, 0.2421], ["Sr", 0.2987, 0.9391, 0.7554], ["O", 0.4855, 0.9625, 0.9625], ["O", 0.5471, 0.3565, 0.7061], ["La", 0.3717, 0.4126, 0.6931], ["O", 0.5154, 0.1462, 0.795], ["O", 0.8252, 0.3482, 0.5884], ["O", 0.2266, 0.4929, 0.6562], ["O", 0.3328, 0.1938, 0.9601], ["O", 0.148, 0.3448, 0.6005], ["O", 0.5029, 0.1787, 0.8864], ["La", 0.7539, 0.1105, 0.7518], ["La", 0.1522, 0.185, 0.6296], ["O", 0.0459, 0.965, 0.6563], ["O", 0.3889, 0.3578, 0.6502], ["La", 0.597, 0.6021, 0.8111], ["O", 0.2268, 0.6687, 0.8917], ["La", 0.1036, 0.2237, 0.8741], ["La", 0.4976, 0.0968, 0.6913], ["O", 0.3401, 0.1833, 0.6035], ["O", 0.5321, 0.9325, 0.6708], ["O", 0.9851, 0.9968, 0.6006], ["O", 0.9818, 0.7066, 0.5918], ["La", 0.2134, 0.494, 0.8091], ["O", 0.8919, 0.8044, 0.9229], ["La", 0.448, 0.6169, 0.6336], ["La", 0.0581, 0.4717, 0.627], ["O", 0.7876, 0.5045, 0.9025], ["O", 0.8575, 0.7943, 0.8075], ["O", 0.3098, 0.165, 0.7615], ["La", 0.6541, 0.9045, 0.9438], ["O", 0.541, 0.5345, 0.601], ["O", 0.248, 0.7279, 0.7926], ["La", 0.7353, 0.3161, 0.8146], ["O", 0.6915, 0.1075, 0.9222], ["O", 0.6762, 0.5555, 0.7691], ["La", 0.0761, 0.9675, 0.7005], ["O", 0.8847, 0.0303, 0.8624], ["O", 0.6379, 0.8482, 0.9002], ["La", 0.2801, 0.944, 0.8742], ["O", 0.6405, 0.6399, 0.8606], ["La", 0.3583, 0.4393, 0.9424], ["O", 0.157, 0.4846, 0.7209], ["La", 0.481, 0.915, 0.8114], ["O", 0.2847, 0.9551, 0.9211], ["La", 0.0001, 0.5419, 0.8765], ["Sr", 0.2586, 0.6833, 0.6879], ["La", 0.3422, 0.2047, 0.8094], ["O", 0.7828, 0.3341, 0.7706], ["O", 0.8531, 0.3912, 0.7169], ["La", 0.4465, 0.6867, 0.8744], ["O", 0.098, 0.818, 0.9654], ["O", 0.152, 0.2128, 0.7034], ["La", 0.1122, 0.9933, 0.937], ["O", 0.1369, 0.3254, 0.96], ["O", 0.6996, 0.3298, 0.961], ["La", 0.9843, 0.3132, 0.6911], ["O", 0.9626, 0.0486, 0.7605], ["O", 0.9999, 0.5387, 0.6677], ["O", 0.6503, 0.0282, 0.5905], ["O", 0.9613, 0.3111, 0.8932], ["La", 0.0068, 0.513, 0.7521], ["La", 0.905, 0.2983, 0.9395], ["La", 0.8481, 0.7871, 0.7595], ["O", 0.0518, 0.3587, 0.7758], ["Sr", 0.8899, 0.0421, 0.812], ["O", 0.4333, 0.6655, 0.8278], ["O", 0.7241, 0.1207, 0.829], ["O", 0.848, 0.7663, 0.7064], ["O", 0.3566, 0.4203, 0.7896], ["La", 0.8819, 0.794, 0.6289], ["O", 0.7297, 0.5649, 0.6471], ["La", 0.5737, 0.3202, 0.7524], ["O", 0.9442, 0.2364, 0.6449], ["La", 0.8173, 0.5966, 0.9447], ["O", 0.8015, 0.0792, 0.7064], ["O", 0.8257, 0.8313, 0.9789], ["La", 0.8631, 0.8211, 0.8774], ["O", 0.701, 0.8398, 0.6419], ["La", 0.0613, 0.7542, 0.8136], ["O", 0.1517, 0.2513, 0.8303], ["O", 0.0351, 0.7604, 0.8625], ["La", 0.5681, 0.4137, 0.8772], ["La", 0.1617, 0.2577, 0.7531], ["O", 0.5621, 0.3837, 0.8303], ["O", 0.376, 0.4341, 0.8961], ["La", 0.5055, 0.1477, 0.9341], ["La", 0.7961, 0.5249, 0.6881], ["O", 0.3851, 0.6561, 0.9607], ["O", 0.9986, 0.5249, 0.9594], ["O", 0.2586, 0.9229, 0.705], ["O", 0.575, 0.5254, 0.9638], ["Sr", 0.2359, 0.7359, 0.9404], ["O", 0.3127, 0.6625, 0.6035], ["O", 0.6322, 0.2242, 0.6526], ["O", 0.2531, 0.9704, 0.8258], ["O", 0.5443, 0.0933, 0.7358], ["La", 0.7066, 0.0716, 0.6363], ["La", 0.6994, 0.0716, 0.8758], ["O", 0.8345, 0.1042, 0.9666], ["O", 0.6572, 0.927, 0.7814], ["O", 0.9853, 0.5107, 0.83], ["O", 0.0336, 0.753, 0.7611], ["La", 0.6828, 0.8484, 0.6886], ["La", 0.5619, 0.3533, 0.626], ["O", 0.4721, 0.906, 0.8594], ["O", 0.4747, 0.647, 0.6859], ["O", 0.122, 0.0431, 0.8917]]}, "definitions": "The barrier for holes is the channel's valence edge less the insulator's, and that for electrons is the insulator's conduction edge less the channel's. By our own rule, the glass's valence edge passes over one filled level for every 20 anions, which in oxides usually puts it 0.2 to 0.7 eV under the highest, and with nitrogen can put it further. Its conduction edge passes over up to as many empty levels that are spread over fewer than ten atoms.", "notes_on_the_results": {"caveats": ["Half or more of this design's stacks partly crystallised, so its mean barriers aren't those of a wholly amorphous insulator."]}, "run_times": ["r²SCAN and HSE06 on the channel's crystal (4 atoms): 11 s on 16 vCPUs (Intel Xeon).", "melt, quench and vibrations of the glass with PET-MAD, 6 runs (93 atoms): 1,514 to 1,642 s each on 4 vCPUs (AMD EPYC).", "r²SCAN relaxation of the glass in the DFT code, 6 runs (93 atoms): 165 to 1,077 s each on 16 vCPUs (AMD EPYC, Intel Xeon).", "levels of the glass in the DFT code, once with HSE06 and twice with dielectric-dependent PBE0, 6 runs (93 atoms): 235 to 712 s each on 16 vCPUs (AMD EPYC, Intel Xeon).", "melt and quench of the insulator on the channel with PET-MAD, 10 runs (275 atoms): 973 to 1,968 s each on 16 vCPUs (AMD EPYC).", "r²SCAN relaxation of the stack in the DFT code, 10 runs (365 atoms): 552 to 1,121 s each on 16 vCPUs (AMD EPYC, Intel Xeon)."]}